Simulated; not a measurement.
{"material": "amorphous In₂Si₂O₇ on GaN", "family": "amorphous insulators on GaN and silicon carbide", "design": {"channel": "GaN", "host": "In", "guest": "Si", "share": 0.5, "nitrogen": 0}, "what": "one periodic stack of amorphous In₂Si₂O₇ and GaN(0001), with two interfaces", "formula": "Ga120In22H18N120O86Si22", "method": "Quenched from the melt with the learned potential PET-MAD, and partly relaxed in r²SCAN with the channel's inner planes held. The barriers use this stack's line-up, HSE06 edges for the channel, and dielectric-dependent PBE0 edges for the vibrating glass. The channel is two mirrored halves, whose backs are capped with hydrogen and face each other across a gap.", "check_against_measurements": {"summary": "Barriers for holes were compared with 18 photoemission values from three groups, mostly of simple oxides on GaN. A change of insulator within one group's values was 0.63 eV off, against 1.03 eV for predicting no change, but among the metal oxides alone it was hardly better than predicting no change. Barriers for electrons failed the same check (1.6 eV off, no better than no change), and oxynitrides, the interface's own dipole and the other properties are unchecked.", "properties": {"barrier for holes": {"bar": "missed, with an error in a change of 0.63 eV, where 0.5 was allowed and predicting no change gives 1.03", "least_change_taken_as_resolved": "0.65 eV"}}, "failed": {"barrier for electrons": "an error in a change of 1.63 eV, against a bar of 0.50 and 1.60 for predicting no change"}}, "known_limit": "Against 12 measured cases on GaN and SiC, ten of this method's conduction edges were within about 0.8 eV, as often high as low. MgO's was about 3 eV too low, and that of an oxide of Al and Ti 1.5 eV too high. So a change in the barrier for electrons between insulators was no better than predicting none.", "caveats": ["By our own rule, a cell is partly crystallised if its cations' strongest Bragg peak is over half a perfect crystal's. Glassy ones have 0.15 to 0.4 of it, and some lie between.", "The hybrid's gaps of these glasses can miss those of real films by about 2 eV either way. Silica's is 9.9 eV against a measured 8.9 (Afanas'ev and Stesmans, 2000), and MgO's barriers on GaN are 2.3 eV for holes and 0.1 for electrons, against a measured 1.2 and 2.8 (Supardan and colleagues, 2019)."], "against_photoemission": "This very pair wasn't compared. In the check's SiO₂ on GaN, the barrier for holes is within 0.1 eV of the median of 2 series of measurements (whose values span 1.2 eV). This design may miss by another amount.", "quench_ps": 13.8, "partly_crystallised": false, "strongest_bragg_peak_of_the_cations": 0.257, "barriers_ev": {"electrons": 0.112, "holes": 1.927}, "r2scan_gap_at_one_k_point_ev": 1.998, "largest_force_left_ev_angstrom": 0.05, "structure_from_learned_potential": {"lattice_angstrom": [[9.567, 5.524, 0.0], [-9.567, 5.524, 0.0], [0.0, 0.0, 46.458]], "sites_fractional": [["Ga", 0.0013, 0.4974, 0.6052], ["Ga", 0.162, 0.8321, 0.6038], ["Ga", 0.0, 0.0017, 0.6034], ["Ga", 0.1627, 0.3313, 0.6021], ["Ga", 0.3325, 0.6671, 0.6038], ["Ga", 0.3341, 0.1703, 0.6035], ["Ga", 0.5012, 0.502, 0.6041], ["Ga", 0.6697, 0.8356, 0.6057], ["Ga", 0.4995, 0.9935, 0.6006], ["Ga", 0.6617, 0.3245, 0.6047], ["Ga", 0.8303, 0.6674, 0.6061], ["Ga", 0.8298, 0.1645, 0.6031], ["N", 0.1642, 0.6662, 0.5903], ["N", 0.3314, 0.9998, 0.591], ["N", 0.1646, 0.1663, 0.589], ["N", 0.3307, 0.4974, 0.5909], ["N", 0.501, 0.8262, 0.589], ["N", 0.5016, 0.3353, 0.5903], ["N", 0.6679, 0.6685, 0.5901], ["N", 0.8348, 0.0013, 0.59], ["N", 0.6653, 0.1647, 0.5878], ["N", 0.832, 0.4985, 0.5932], ["N", 0.9945, 0.8323, 0.5904], ["N", 0.9974, 0.3312, 0.5896], ["Ga", 0.1662, 0.6664, 0.5484], ["Ga", 0.3328, 0.0001, 0.5483], ["Ga", 0.166, 0.1663, 0.5476], ["Ga", 0.3335, 0.5, 0.5484], ["Ga", 0.5009, 0.8318, 0.5477], ["Ga", 0.5008, 0.334, 0.5484], ["Ga", 0.6674, 0.6677, 0.5486], ["Ga", 0.8331, 0.9999, 0.5483], ["Ga", 0.6671, 0.1671, 0.5472], ["Ga", 0.8331, 0.5, 0.5495], ["Ga", 0.9984, 0.8328, 0.5484], ["Ga", 0.9992, 0.3329, 0.5479], ["N", 0.0, 0.5, 0.5343], ["N", 0.1667, 0.8333, 0.5343], ["N", 0.0, 0.0, 0.5343], ["N", 0.1667, 0.3333, 0.5343], ["N", 0.3333, 0.6667, 0.5343], ["N", 0.3333, 0.1667, 0.5343], ["N", 0.5, 0.5, 0.5343], ["N", 0.6667, 0.8333, 0.5343], ["N", 0.5, 0.0, 0.5343], ["N", 0.6667, 0.3333, 0.5343], ["N", 0.8333, 0.6667, 0.5343], ["N", 0.8333, 0.1667, 0.5343], ["Ga", 0.0, 0.5, 0.4921], ["Ga", 0.1667, 0.8333, 0.4921], ["Ga", 0.0, 0.0, 0.4921], ["Ga", 0.1667, 0.3333, 0.4921], ["Ga", 0.3333, 0.6667, 0.4921], ["Ga", 0.3333, 0.1667, 0.4921], ["Ga", 0.5, 0.5, 0.4921], ["Ga", 0.6667, 0.8333, 0.4921], ["Ga", 0.5, 0.0, 0.4921], ["Ga", 0.6667, 0.3333, 0.4921], ["Ga", 0.8333, 0.6667, 0.4921], ["Ga", 0.8333, 0.1667, 0.4921], ["N", 0.1667, 0.6667, 0.4783], ["N", 0.3333, 1.0, 0.4783], ["N", 0.1667, 0.1667, 0.4783], ["N", 0.3333, 0.5, 0.4783], ["N", 0.5, 0.8333, 0.4783], ["N", 0.5, 0.3333, 0.4783], ["N", 0.6667, 0.6667, 0.4783], ["N", 0.8333, 1.0, 0.4783], ["N", 0.6667, 0.1667, 0.4783], ["N", 0.8333, 0.5, 0.4783], ["N", 0.0, 0.8333, 0.4783], ["N", 1.0, 0.3333, 0.4783], ["Ga", 0.1667, 0.6667, 0.4362], ["Ga", 0.3333, 1.0, 0.4362], ["Ga", 0.1667, 0.1667, 0.4362], ["Ga", 0.3333, 0.5, 0.4362], ["Ga", 0.5, 0.8333, 0.4362], ["Ga", 0.5, 0.3333, 0.4362], ["Ga", 0.6667, 0.6667, 0.4362], ["Ga", 0.8333, 1.0, 0.4362], ["Ga", 0.6667, 0.1667, 0.4362], ["Ga", 0.8333, 0.5, 0.4362], ["Ga", 0.0, 0.8333, 0.4362], ["Ga", 1.0, 0.3333, 0.4362], ["N", 0.0, 0.5, 0.4224], ["N", 0.1667, 0.8333, 0.4224], ["N", 0.0, 0.0, 0.4224], ["N", 0.1667, 0.3333, 0.4224], ["N", 0.3333, 0.6667, 0.4224], ["N", 0.3333, 0.1667, 0.4224], ["N", 0.5, 0.5, 0.4224], ["N", 0.6667, 0.8333, 0.4224], ["N", 0.5, 0.0, 0.4224], ["N", 0.6667, 0.3333, 0.4224], ["N", 0.8333, 0.6667, 0.4224], ["N", 0.8333, 0.1667, 0.4224], ["Ga", 0.0, 0.5, 0.3803], ["Ga", 0.1667, 0.8333, 0.3803], ["Ga", 0.0, 0.0, 0.3803], ["Ga", 0.1667, 0.3333, 0.3803], ["Ga", 0.3333, 0.6667, 0.3803], ["Ga", 0.3333, 0.1667, 0.3803], ["Ga", 0.5, 0.5, 0.3803], ["Ga", 0.6667, 0.8333, 0.3803], ["Ga", 0.5, 0.0, 0.3803], ["Ga", 0.6667, 0.3333, 0.3803], ["Ga", 0.8333, 0.6667, 0.3803], ["Ga", 0.8333, 0.1667, 0.3803], ["N", 0.1667, 0.6667, 0.3665], ["N", 0.3333, 1.0, 0.3665], ["N", 0.1667, 0.1667, 0.3665], ["N", 0.3333, 0.5, 0.3665], ["N", 0.5, 0.8333, 0.3665], ["N", 0.5, 0.3333, 0.3665], ["N", 0.6667, 0.6667, 0.3665], ["N", 0.8333, 1.0, 0.3665], ["N", 0.6667, 0.1667, 0.3665], ["N", 0.8333, 0.5, 0.3665], ["N", 0.0, 0.8333, 0.3665], ["N", 1.0, 0.3333, 0.3665], ["H", 0.3333, 1.0, 0.3446], ["H", 0.1667, 0.1667, 0.3446], ["H", 0.3333, 0.5, 0.3446], ["H", 0.5, 0.8333, 0.3446], ["H", 0.6667, 0.6667, 0.3446], ["H", 0.6667, 0.1667, 0.3446], ["H", 0.8333, 0.5, 0.3446], ["H", 0.0, 0.8333, 0.3446], ["H", 1.0, 0.3333, 0.3446], ["Ga", 0.999, 0.5029, 0.9984], ["Ga", 0.1698, 0.8317, 0.0006], ["Ga", 0.9901, 0.9913, 0.0015], ["Ga", 0.1619, 0.3345, 0.0017], ["Ga", 0.3336, 0.6647, 0.9969], ["Ga", 0.3365, 0.1655, 0.0009], ["Ga", 0.4949, 0.4975, 0.9985], ["Ga", 0.6664, 0.8349, 0.9979], ["Ga", 0.5061, 0.0057, 0.9993], ["Ga", 0.6659, 0.3376, 0.0011], ["Ga", 0.8339, 0.6656, 0.9968], ["Ga", 0.831, 0.1699, 0.0035], ["N", 0.1688, 0.6642, 0.0134], ["N", 0.3368, 0.9993, 0.0138], ["N", 0.1634, 0.1627, 0.0127], ["N", 0.3304, 0.4994, 0.014], ["N", 0.4997, 0.8347, 0.0118], ["N", 0.4976, 0.3346, 0.0141], ["N", 0.6654, 0.6665, 0.0118], ["N", 0.8303, 0.0006, 0.0145], ["N", 0.6638, 0.1689, 0.0157], ["N", 0.834, 0.5025, 0.0137], ["N", 0.0013, 0.8317, 0.0137], ["N", 0.9979, 0.3375, 0.0148], ["Ga", 0.1674, 0.6655, 0.0552], ["Ga", 0.3342, 0.9996, 0.0557], ["Ga", 0.1663, 0.1661, 0.0555], ["Ga", 0.3337, 0.5009, 0.0555], ["Ga", 0.4998, 0.8333, 0.0546], ["Ga", 0.5, 0.3342, 0.0558], ["Ga", 0.6669, 0.6666, 0.0544], ["Ga", 0.8324, 0.9994, 0.0562], ["Ga", 0.6654, 0.1667, 0.0566], ["Ga", 0.8342, 0.501, 0.0553], ["Ga", 0.9999, 0.8321, 0.0556], ["Ga", 0.0001, 0.335, 0.0563], ["N", 0.0, 0.5, 0.0697], ["N", 0.1667, 0.8333, 0.0697], ["N", 0.0, 0.0, 0.0697], ["N", 0.1667, 0.3333, 0.0697], ["N", 0.3333, 0.6667, 0.0697], ["N", 0.3333, 0.1667, 0.0697], ["N", 0.5, 0.5, 0.0697], ["N", 0.6667, 0.8333, 0.0697], ["N", 0.5, 0.0, 0.0697], ["N", 0.6667, 0.3333, 0.0697], ["N", 0.8333, 0.6667, 0.0697], ["N", 0.8333, 0.1667, 0.0697], ["Ga", 0.0, 0.5, 0.1118], ["Ga", 0.1667, 0.8333, 0.1118], ["Ga", 0.0, 0.0, 0.1118], ["Ga", 0.1667, 0.3333, 0.1118], ["Ga", 0.3333, 0.6667, 0.1118], ["Ga", 0.3333, 0.1667, 0.1118], ["Ga", 0.5, 0.5, 0.1118], ["Ga", 0.6667, 0.8333, 0.1118], ["Ga", 0.5, 0.0, 0.1118], ["Ga", 0.6667, 0.3333, 0.1118], ["Ga", 0.8333, 0.6667, 0.1118], ["Ga", 0.8333, 0.1667, 0.1118], ["N", 0.1667, 0.6667, 0.1256], ["N", 0.3333, 1.0, 0.1256], ["N", 0.1667, 0.1667, 0.1256], ["N", 0.3333, 0.5, 0.1256], ["N", 0.5, 0.8333, 0.1256], ["N", 0.5, 0.3333, 0.1256], ["N", 0.6667, 0.6667, 0.1256], ["N", 0.8333, 1.0, 0.1256], ["N", 0.6667, 0.1667, 0.1256], ["N", 0.8333, 0.5, 0.1256], ["N", 0.0, 0.8333, 0.1256], ["N", 1.0, 0.3333, 0.1256], ["Ga", 0.1667, 0.6667, 0.1677], ["Ga", 0.3333, 1.0, 0.1677], ["Ga", 0.1667, 0.1667, 0.1677], ["Ga", 0.3333, 0.5, 0.1677], ["Ga", 0.5, 0.8333, 0.1677], ["Ga", 0.5, 0.3333, 0.1677], ["Ga", 0.6667, 0.6667, 0.1677], ["Ga", 0.8333, 1.0, 0.1677], ["Ga", 0.6667, 0.1667, 0.1677], ["Ga", 0.8333, 0.5, 0.1677], ["Ga", 0.0, 0.8333, 0.1677], ["Ga", 1.0, 0.3333, 0.1677], ["N", 0.0, 0.5, 0.1815], ["N", 0.1667, 0.8333, 0.1815], ["N", 0.0, 0.0, 0.1815], ["N", 0.1667, 0.3333, 0.1815], ["N", 0.3333, 0.6667, 0.1815], ["N", 0.3333, 0.1667, 0.1815], ["N", 0.5, 0.5, 0.1815], ["N", 0.6667, 0.8333, 0.1815], ["N", 0.5, 0.0, 0.1815], ["N", 0.6667, 0.3333, 0.1815], ["N", 0.8333, 0.6667, 0.1815], ["N", 0.8333, 0.1667, 0.1815], ["Ga", 0.0, 0.5, 0.2236], ["Ga", 0.1667, 0.8333, 0.2236], ["Ga", 0.0, 0.0, 0.2236], ["Ga", 0.1667, 0.3333, 0.2236], ["Ga", 0.3333, 0.6667, 0.2236], ["Ga", 0.3333, 0.1667, 0.2236], ["Ga", 0.5, 0.5, 0.2236], ["Ga", 0.6667, 0.8333, 0.2236], ["Ga", 0.5, 0.0, 0.2236], ["Ga", 0.6667, 0.3333, 0.2236], ["Ga", 0.8333, 0.6667, 0.2236], ["Ga", 0.8333, 0.1667, 0.2236], ["N", 0.1667, 0.6667, 0.2374], ["N", 0.3333, 1.0, 0.2374], ["N", 0.1667, 0.1667, 0.2374], ["N", 0.3333, 0.5, 0.2374], ["N", 0.5, 0.8333, 0.2374], ["N", 0.5, 0.3333, 0.2374], ["N", 0.6667, 0.6667, 0.2374], ["N", 0.8333, 1.0, 0.2374], ["N", 0.6667, 0.1667, 0.2374], ["N", 0.8333, 0.5, 0.2374], ["N", 0.0, 0.8333, 0.2374], ["N", 1.0, 0.3333, 0.2374], ["H", 0.3333, 1.0, 0.2593], ["H", 0.1667, 0.1667, 0.2593], ["H", 0.3333, 0.5, 0.2593], ["H", 0.5, 0.8333, 0.2593], ["H", 0.6667, 0.6667, 0.2593], ["H", 0.6667, 0.1667, 0.2593], ["H", 0.8333, 0.5, 0.2593], ["H", 0.0, 0.8333, 0.2593], ["H", 1.0, 0.3333, 0.2593], ["O", 0.3645, 0.4197, 0.7211], ["In", 0.7979, 0.4472, 0.8849], ["Si", 0.1788, 0.8505, 0.6731], ["O", 0.482, 0.2096, 0.703], ["O", 0.5406, 0.6555, 0.9171], ["O", 0.4805, 0.8914, 0.8026], ["O", 0.7061, 0.8999, 0.8144], ["O", 0.6214, 0.9652, 0.8703], ["O", 0.027, 0.474, 0.6433], ["O", 0.8083, 0.8272, 0.9107], ["O", 0.4362, 0.7499, 0.6952], ["O", 0.5346, 0.0527, 0.9586], ["O", 0.1252, 0.9065, 0.9132], ["O", 0.0075, 0.5126, 0.9583], ["O", 0.2962, 0.3236, 0.8142], ["O", 0.196, 0.6592, 0.752], ["O", 0.7524, 0.256, 0.9168], ["O", 0.0094, 0.5879, 0.8958], ["In", 0.9795, 0.336, 0.9378], ["O", 0.5228, 0.5368, 0.6426], ["In", 0.0152, 0.6969, 0.9356], ["O", 0.1073, 0.2663, 0.735], ["O", 0.8526, 0.2211, 0.7434], ["O", 0.187, 0.1804, 0.6906], ["Si", 0.453, 0.0534, 0.6981], ["O", 0.9859, 0.9244, 0.7521], ["In", 0.6284, 0.88, 0.6794], ["Si", 0.2988, 0.6674, 0.6755], ["In", 0.8176, 0.1466, 0.8824], ["O", 0.9519, 0.2939, 0.6884], ["O", 0.3117, 0.2107, 0.6405], ["O", 0.8083, 0.6706, 0.6472], ["Si", 0.8863, 0.3257, 0.7168], ["Si", 0.2379, 0.2581, 0.722], ["In", 0.8753, 0.0405, 0.7437], ["O", 0.6633, 0.6909, 0.6903], ["Si", 0.6209, 0.3591, 0.7076], ["Si", 0.9506, 0.7278, 0.8315], ["O", 0.2219, 0.0929, 0.8455], ["O", 0.2778, 0.3535, 0.866], ["O", 0.4344, 0.6583, 0.7514], ["In", 0.3259, 0.9822, 0.9368], ["O", 0.1953, 0.8161, 0.9619], ["O", 0.4515, 0.0411, 0.8471], ["O", 0.4426, 0.5867, 0.8191], ["In", 0.6105, 0.2379, 0.826], ["O", 0.6259, 0.2594, 0.6423], ["O", 0.7511, 0.3346, 0.7084], ["Si", 0.4686, 0.9558, 0.8737], ["O", 0.3647, 0.6548, 0.9582], ["O", 0.035, 0.0338, 0.6445], ["O", 0.965, 0.9761, 0.96], ["O", 0.1186, 0.3025, 0.9629], ["In", 0.5681, 0.6084, 0.7313], ["O", 0.7251, 0.8597, 0.6437], ["In", 0.9187, 0.9999, 0.8229], ["O", 0.8725, 0.0795, 0.9215], ["O", 0.7261, 0.1521, 0.8029], ["Si", 0.6746, 0.6764, 0.8992], ["O", 0.4876, 0.3236, 0.8506], ["Si", 0.6492, 0.9853, 0.7939], ["Si", 0.6525, 0.5864, 0.6637], ["In", 0.1524, 0.628, 0.8632], ["O", 0.2873, 0.4615, 0.9173], ["O", 0.8277, 0.5795, 0.8433], ["O", 0.6928, 0.868, 0.9591], ["Si", 0.4142, 0.5634, 0.9397], ["O", 0.1816, 0.4951, 0.838], ["O", 0.1898, 0.7192, 0.6846], ["In", 0.8984, 0.8701, 0.6736], ["O", 0.8526, 0.6794, 0.9585], ["O", 0.8071, 0.1663, 0.6425], ["O", 0.1851, 0.436, 0.7853], ["O", 0.6262, 0.4228, 0.8], ["In", 0.9448, 0.2984, 0.786], ["O", 0.1296, 0.3015, 0.6457], ["In", 0.6101, 0.5326, 0.8338], ["O", 0.7666, 0.2874, 0.858], ["Si", 0.2742, 0.4653, 0.815], ["O", 0.1109, 0.7567, 0.8351], ["O", 0.0025, 0.4805, 0.727], ["O", 0.7343, 0.7129, 0.7579], ["Si", 0.0696, 0.3923, 0.6655], ["O", 0.6574, 0.3264, 0.9618], ["O", 0.7059, 0.5504, 0.9006], ["In", 0.5316, 0.7781, 0.8419], ["O", 0.809, 0.1971, 0.965], ["In", 0.1515, 0.1489, 0.9479], ["O", 0.947, 0.8568, 0.848], ["O", 0.3379, 0.6833, 0.6423], ["In", 0.1828, 0.9469, 0.7402], ["O", 0.3655, 0.7848, 0.8659], ["O", 0.9525, 0.4861, 0.7827], ["O", 0.1706, 0.1868, 0.9055], ["In", 0.4008, 0.828, 0.7593], ["O", 0.9552, 0.1167, 0.7868], ["O", 0.9187, 0.7621, 0.7989], ["Si", 0.6529, 0.1348, 0.6515], ["O", 0.3357, 0.9866, 0.6732], ["O", 0.4462, 0.1422, 0.7955], ["In", 0.2343, 0.4944, 0.7412], ["In", 0.0603, 0.9942, 0.8818], ["O", 0.4467, 0.0109, 0.9032], ["O", 0.5414, 0.9838, 0.638], ["In", 0.2925, 0.963, 0.8168], ["Si", 0.0274, 0.5818, 0.7551], ["O", 0.3184, 0.1385, 0.9612], ["O", 0.2085, 0.4997, 0.6845], ["O", 0.5999, 0.4262, 0.7371], ["O", 0.6064, 0.0748, 0.6863], ["O", 0.0441, 0.3387, 0.8949], ["Si", 0.3212, 0.2627, 0.845], ["O", 0.1151, 0.8244, 0.6415], ["O", 0.8232, 0.9672, 0.7013], ["O", 0.0797, 0.8791, 0.6955], ["O", 0.6371, 0.6875, 0.8643], ["O", 0.9666, 0.6855, 0.748], ["Si", 0.1928, 0.3387, 0.8951], ["Si", 0.1722, 0.1793, 0.6564], ["Si", 0.8918, 0.7631, 0.7643], ["O", 0.6569, 0.9568, 0.76], ["O", 0.2343, 0.8795, 0.7767], ["O", 0.3884, 0.9621, 0.727], ["O", 0.4552, 0.4715, 0.9601], ["O", 0.9561, 0.0962, 0.8617], ["Si", 0.6772, 0.2027, 0.9492], ["In", 0.4667, 0.3006, 0.771], ["O", 0.6444, 0.4572, 0.6808], ["Si", 0.8251, 0.9334, 0.9382], ["O", 0.2852, 0.17, 0.7432]]}, "structure_after_r2scan": {"lattice_angstrom": [[9.567, 5.524, 0.0], [-9.567, 5.524, 0.0], [0.0, 0.0, 46.458]], "sites_fractional": [["Ga", 0.0042, 0.499, 0.6053], ["Ga", 0.1651, 0.8342, 0.604], ["Ga", 0.0025, 0.0035, 0.6036], ["Ga", 0.1652, 0.3329, 0.6019], ["Ga", 0.3353, 0.669, 0.6035], ["Ga", 0.3367, 0.1719, 0.6033], ["Ga", 0.5035, 0.5039, 0.6043], ["Ga", 0.6731, 0.8368, 0.6056], ["Ga", 0.5021, 0.995, 0.601], ["Ga", 0.6641, 0.3262, 0.6047], ["Ga", 0.8323, 0.6678, 0.6059], ["Ga", 0.8322, 0.1658, 0.6032], ["N", 0.1666, 0.6681, 0.5905], ["N", 0.3342, 0.0015, 0.591], ["N", 0.1669, 0.1679, 0.5892], ["N", 0.3331, 0.499, 0.591], ["N", 0.5042, 0.8288, 0.5892], ["N", 0.5042, 0.3372, 0.5903], ["N", 0.6704, 0.6696, 0.5901], ["N", 0.8376, 0.003, 0.59], ["N", 0.6676, 0.166, 0.588], ["N", 0.8346, 0.4995, 0.5932], ["N", 0.997, 0.8336, 0.5908], ["N", 0.9998, 0.3327, 0.5898], ["Ga", 0.1665, 0.6668, 0.5484], ["Ga", 0.3333, 0.0002, 0.5483], ["Ga", 0.1662, 0.1665, 0.5475], ["Ga", 0.3339, 0.5002, 0.5483], ["Ga", 0.5014, 0.8323, 0.5478], ["Ga", 0.5012, 0.3343, 0.5483], ["Ga", 0.6677, 0.6678, 0.5485], ["Ga", 0.8335, 0.0002, 0.5482], ["Ga", 0.6672, 0.1671, 0.5472], ["Ga", 0.8334, 0.5001, 0.5494], ["Ga", 0.9987, 0.833, 0.5485], ["Ga", 0.9994, 0.3331, 0.5479], ["N", 0.0, 0.5, 0.5343], ["N", 0.1667, 0.8333, 0.5343], ["N", 0.0, 0.0, 0.5343], ["N", 0.1667, 0.3333, 0.5343], ["N", 0.3333, 0.6667, 0.5343], ["N", 0.3333, 0.1667, 0.5343], ["N", 0.5, 0.5, 0.5343], ["N", 0.6667, 0.8333, 0.5343], ["N", 0.5, 0.0, 0.5343], ["N", 0.6667, 0.3333, 0.5343], ["N", 0.8333, 0.6667, 0.5343], ["N", 0.8333, 0.1667, 0.5343], ["Ga", 0.0, 0.5, 0.4921], ["Ga", 0.1667, 0.8333, 0.4921], ["Ga", 0.0, 0.0, 0.4921], ["Ga", 0.1667, 0.3333, 0.4921], ["Ga", 0.3333, 0.6667, 0.4921], ["Ga", 0.3333, 0.1667, 0.4921], ["Ga", 0.5, 0.5, 0.4921], ["Ga", 0.6667, 0.8333, 0.4921], ["Ga", 0.5, 0.0, 0.4921], ["Ga", 0.6667, 0.3333, 0.4921], ["Ga", 0.8333, 0.6667, 0.4921], ["Ga", 0.8333, 0.1667, 0.4921], ["N", 0.1667, 0.6667, 0.4783], ["N", 0.3333, 1.0, 0.4783], ["N", 0.1667, 0.1667, 0.4783], ["N", 0.3333, 0.5, 0.4783], ["N", 0.5, 0.8333, 0.4783], ["N", 0.5, 0.3333, 0.4783], ["N", 0.6667, 0.6667, 0.4783], ["N", 0.8333, 1.0, 0.4783], ["N", 0.6667, 0.1667, 0.4783], ["N", 0.8333, 0.5, 0.4783], ["N", 0.0, 0.8333, 0.4783], ["N", 1.0, 0.3333, 0.4783], ["Ga", 0.1667, 0.6667, 0.4362], ["Ga", 0.3333, 1.0, 0.4362], ["Ga", 0.1667, 0.1667, 0.4362], ["Ga", 0.3333, 0.5, 0.4362], ["Ga", 0.5, 0.8333, 0.4362], ["Ga", 0.5, 0.3333, 0.4362], ["Ga", 0.6667, 0.6667, 0.4362], ["Ga", 0.8333, 1.0, 0.4362], ["Ga", 0.6667, 0.1667, 0.4362], ["Ga", 0.8333, 0.5, 0.4362], ["Ga", 0.0, 0.8333, 0.4362], ["Ga", 1.0, 0.3333, 0.4362], ["N", 0.0, 0.5, 0.4224], ["N", 0.1667, 0.8333, 0.4224], ["N", 0.0, 0.0, 0.4224], ["N", 0.1667, 0.3333, 0.4224], ["N", 0.3333, 0.6667, 0.4224], ["N", 0.3333, 0.1667, 0.4224], ["N", 0.5, 0.5, 0.4224], ["N", 0.6667, 0.8333, 0.4224], ["N", 0.5, 0.0, 0.4224], ["N", 0.6667, 0.3333, 0.4224], ["N", 0.8333, 0.6667, 0.4224], ["N", 0.8333, 0.1667, 0.4224], ["Ga", 0.0, 0.5, 0.3803], ["Ga", 0.1667, 0.8333, 0.3803], ["Ga", 0.0, 0.0, 0.3803], ["Ga", 0.1667, 0.3333, 0.3803], ["Ga", 0.3333, 0.6667, 0.3803], ["Ga", 0.3333, 0.1667, 0.3803], ["Ga", 0.5, 0.5, 0.3803], ["Ga", 0.6667, 0.8333, 0.3803], ["Ga", 0.5, 0.0, 0.3803], ["Ga", 0.6667, 0.3333, 0.3803], ["Ga", 0.8333, 0.6667, 0.3803], ["Ga", 0.8333, 0.1667, 0.3803], ["N", 0.1667, 0.6667, 0.3665], ["N", 0.3333, 1.0, 0.3665], ["N", 0.1667, 0.1667, 0.3665], ["N", 0.3333, 0.5, 0.3665], ["N", 0.5, 0.8333, 0.3665], ["N", 0.5, 0.3333, 0.3665], ["N", 0.6667, 0.6667, 0.3665], ["N", 0.8333, 1.0, 0.3665], ["N", 0.6667, 0.1667, 0.3665], ["N", 0.8333, 0.5, 0.3665], ["N", 0.0, 0.8333, 0.3665], ["N", 1.0, 0.3333, 0.3665], ["H", 0.3333, 1.0, 0.3446], ["H", 0.1667, 0.1667, 0.3446], ["H", 0.3333, 0.5, 0.3446], ["H", 0.5, 0.8333, 0.3446], ["H", 0.6667, 0.6667, 0.3446], ["H", 0.6667, 0.1667, 0.3446], ["H", 0.8333, 0.5, 0.3446], ["H", 0.0, 0.8333, 0.3446], ["H", 1.0, 0.3333, 0.3446], ["Ga", 0.9985, 0.5028, 0.9989], ["Ga", 0.1699, 0.8308, 0.0007], ["Ga", 0.991, 0.9914, 0.0016], ["Ga", 0.1617, 0.3359, 0.0022], ["Ga", 0.3335, 0.6634, 0.9968], ["Ga", 0.3365, 0.1642, 0.0012], ["Ga", 0.4941, 0.4959, 0.9988], ["Ga", 0.6664, 0.8341, 0.9987], ["Ga", 0.5053, 0.0049, 0.9992], ["Ga", 0.6663, 0.337, 0.0011], ["Ga", 0.8336, 0.6657, 0.9973], ["Ga", 0.8306, 0.1691, 0.0035], ["N", 0.1691, 0.6634, 0.0134], ["N", 0.3367, 0.9985, 0.0139], ["N", 0.1639, 0.1637, 0.0125], ["N", 0.3309, 0.4995, 0.0142], ["N", 0.499, 0.8338, 0.0117], ["N", 0.4979, 0.3336, 0.014], ["N", 0.6645, 0.6654, 0.0119], ["N", 0.8309, 0.0005, 0.0146], ["N", 0.6636, 0.168, 0.0156], ["N", 0.8335, 0.5023, 0.0138], ["N", 0.0019, 0.8319, 0.0138], ["N", 0.9968, 0.3369, 0.015], ["Ga", 0.1674, 0.6654, 0.0553], ["Ga", 0.3342, 0.9994, 0.0559], ["Ga", 0.1663, 0.1662, 0.0556], ["Ga", 0.3338, 0.5011, 0.0557], ["Ga", 0.4994, 0.8331, 0.0547], ["Ga", 0.5001, 0.3341, 0.0559], ["Ga", 0.6667, 0.6663, 0.0546], ["Ga", 0.8325, 0.9995, 0.0564], ["Ga", 0.6653, 0.1666, 0.0567], ["Ga", 0.834, 0.5009, 0.0555], ["Ga", 0.0, 0.8322, 0.0557], ["Ga", 0.9997, 0.3349, 0.0565], ["N", 0.0, 0.5, 0.0697], ["N", 0.1667, 0.8333, 0.0697], ["N", 0.0, 0.0, 0.0697], ["N", 0.1667, 0.3333, 0.0697], ["N", 0.3333, 0.6667, 0.0697], ["N", 0.3333, 0.1667, 0.0697], ["N", 0.5, 0.5, 0.0697], ["N", 0.6667, 0.8333, 0.0697], ["N", 0.5, 0.0, 0.0697], ["N", 0.6667, 0.3333, 0.0697], ["N", 0.8333, 0.6667, 0.0697], ["N", 0.8333, 0.1667, 0.0697], ["Ga", 0.0, 0.5, 0.1118], ["Ga", 0.1667, 0.8333, 0.1118], ["Ga", 0.0, 0.0, 0.1118], ["Ga", 0.1667, 0.3333, 0.1118], ["Ga", 0.3333, 0.6667, 0.1118], ["Ga", 0.3333, 0.1667, 0.1118], ["Ga", 0.5, 0.5, 0.1118], ["Ga", 0.6667, 0.8333, 0.1118], ["Ga", 0.5, 0.0, 0.1118], ["Ga", 0.6667, 0.3333, 0.1118], ["Ga", 0.8333, 0.6667, 0.1118], ["Ga", 0.8333, 0.1667, 0.1118], ["N", 0.1667, 0.6667, 0.1256], ["N", 0.3333, 1.0, 0.1256], ["N", 0.1667, 0.1667, 0.1256], ["N", 0.3333, 0.5, 0.1256], ["N", 0.5, 0.8333, 0.1256], ["N", 0.5, 0.3333, 0.1256], ["N", 0.6667, 0.6667, 0.1256], ["N", 0.8333, 1.0, 0.1256], ["N", 0.6667, 0.1667, 0.1256], ["N", 0.8333, 0.5, 0.1256], ["N", 0.0, 0.8333, 0.1256], ["N", 1.0, 0.3333, 0.1256], ["Ga", 0.1667, 0.6667, 0.1677], ["Ga", 0.3333, 1.0, 0.1677], ["Ga", 0.1667, 0.1667, 0.1677], ["Ga", 0.3333, 0.5, 0.1677], ["Ga", 0.5, 0.8333, 0.1677], ["Ga", 0.5, 0.3333, 0.1677], ["Ga", 0.6667, 0.6667, 0.1677], ["Ga", 0.8333, 1.0, 0.1677], ["Ga", 0.6667, 0.1667, 0.1677], ["Ga", 0.8333, 0.5, 0.1677], ["Ga", 0.0, 0.8333, 0.1677], ["Ga", 1.0, 0.3333, 0.1677], ["N", 0.0, 0.5, 0.1815], ["N", 0.1667, 0.8333, 0.1815], ["N", 0.0, 0.0, 0.1815], ["N", 0.1667, 0.3333, 0.1815], ["N", 0.3333, 0.6667, 0.1815], ["N", 0.3333, 0.1667, 0.1815], ["N", 0.5, 0.5, 0.1815], ["N", 0.6667, 0.8333, 0.1815], ["N", 0.5, 0.0, 0.1815], ["N", 0.6667, 0.3333, 0.1815], ["N", 0.8333, 0.6667, 0.1815], ["N", 0.8333, 0.1667, 0.1815], ["Ga", 0.0, 0.5, 0.2236], ["Ga", 0.1667, 0.8333, 0.2236], ["Ga", 0.0, 0.0, 0.2236], ["Ga", 0.1667, 0.3333, 0.2236], ["Ga", 0.3333, 0.6667, 0.2236], ["Ga", 0.3333, 0.1667, 0.2236], ["Ga", 0.5, 0.5, 0.2236], ["Ga", 0.6667, 0.8333, 0.2236], ["Ga", 0.5, 0.0, 0.2236], ["Ga", 0.6667, 0.3333, 0.2236], ["Ga", 0.8333, 0.6667, 0.2236], ["Ga", 0.8333, 0.1667, 0.2236], ["N", 0.1667, 0.6667, 0.2374], ["N", 0.3333, 1.0, 0.2374], ["N", 0.1667, 0.1667, 0.2374], ["N", 0.3333, 0.5, 0.2374], ["N", 0.5, 0.8333, 0.2374], ["N", 0.5, 0.3333, 0.2374], ["N", 0.6667, 0.6667, 0.2374], ["N", 0.8333, 1.0, 0.2374], ["N", 0.6667, 0.1667, 0.2374], ["N", 0.8333, 0.5, 0.2374], ["N", 0.0, 0.8333, 0.2374], ["N", 1.0, 0.3333, 0.2374], ["H", 0.3333, 1.0, 0.2593], ["H", 0.1667, 0.1667, 0.2593], ["H", 0.3333, 0.5, 0.2593], ["H", 0.5, 0.8333, 0.2593], ["H", 0.6667, 0.6667, 0.2593], ["H", 0.6667, 0.1667, 0.2593], ["H", 0.8333, 0.5, 0.2593], ["H", 0.0, 0.8333, 0.2593], ["H", 1.0, 0.3333, 0.2593], ["O", 0.3688, 0.4221, 0.7227], ["In", 0.8023, 0.4508, 0.8837], ["Si", 0.1918, 0.8602, 0.6737], ["O", 0.4994, 0.2155, 0.7067], ["O", 0.5424, 0.6519, 0.9185], ["O", 0.5049, 0.8977, 0.8026], ["O", 0.7331, 0.9139, 0.8161], ["O", 0.6203, 0.9683, 0.8703], ["O", 0.0358, 0.4801, 0.6435], ["O", 0.8081, 0.8242, 0.9115], ["O", 0.4492, 0.755, 0.6946], ["O", 0.5332, 0.0517, 0.9585], ["O", 0.1163, 0.8972, 0.9134], ["O", 0.003, 0.5127, 0.9588], ["O", 0.3073, 0.3387, 0.8117], ["O", 0.2079, 0.6716, 0.7525], ["O", 0.7524, 0.2534, 0.9167], ["O", 0.0128, 0.5845, 0.8957], ["In", 0.9788, 0.3401, 0.9377], ["O", 0.5281, 0.5416, 0.6427], ["In", 0.0126, 0.6939, 0.9359], ["O", 0.1087, 0.2627, 0.7346], ["O", 0.8583, 0.2292, 0.7435], ["O", 0.1976, 0.1862, 0.6906], ["Si", 0.4667, 0.06, 0.6998], ["O", 0.995, 0.9297, 0.7529], ["In", 0.6424, 0.8893, 0.6795], ["Si", 0.3108, 0.675, 0.6752], ["In", 0.8145, 0.1471, 0.8822], ["O", 0.9623, 0.3029, 0.6888], ["O", 0.3174, 0.2129, 0.6405], ["O", 0.8139, 0.6707, 0.6474], ["Si", 0.8981, 0.3359, 0.7172], ["Si", 0.2428, 0.2596, 0.7223], ["In", 0.8971, 0.056, 0.7433], ["O", 0.6737, 0.6962, 0.6904], ["Si", 0.6333, 0.37, 0.7085], ["Si", 0.9532, 0.7308, 0.8323], ["O", 0.209, 0.0959, 0.8375], ["O", 0.2615, 0.34, 0.8639], ["O", 0.4435, 0.6669, 0.7511], ["In", 0.3197, 0.9793, 0.9362], ["O", 0.1954, 0.8136, 0.962], ["O", 0.4469, 0.04, 0.847], ["O", 0.4508, 0.5971, 0.8188], ["In", 0.6126, 0.2351, 0.8249], ["O", 0.6345, 0.2665, 0.6427], ["O", 0.7712, 0.3581, 0.7084], ["Si", 0.4646, 0.9531, 0.8732], ["O", 0.3583, 0.6444, 0.9579], ["O", 0.0407, 0.0387, 0.6449], ["O", 0.9686, 0.9829, 0.9602], ["O", 0.1196, 0.3103, 0.9631], ["In", 0.5781, 0.6178, 0.7315], ["O", 0.7322, 0.862, 0.6435], ["In", 0.9537, 0.0161, 0.8231], ["O", 0.8723, 0.073, 0.9207], ["O", 0.7394, 0.1588, 0.8031], ["Si", 0.6728, 0.6711, 0.8998], ["O", 0.4791, 0.3191, 0.8496], ["Si", 0.6744, 0.9922, 0.7942], ["Si", 0.6577, 0.5899, 0.6637], ["In", 0.157, 0.6293, 0.8625], ["O", 0.2914, 0.4521, 0.9158], ["O", 0.8276, 0.5815, 0.8435], ["O", 0.6923, 0.8669, 0.9599], ["Si", 0.4105, 0.5546, 0.9396], ["O", 0.1848, 0.4989, 0.836], ["O", 0.2039, 0.7288, 0.6847], ["In", 0.9072, 0.8722, 0.6735], ["O", 0.8529, 0.6837, 0.9591], ["O", 0.8115, 0.1681, 0.6427], ["O", 0.1952, 0.4482, 0.7831], ["O", 0.6294, 0.4219, 0.8004], ["In", 0.9533, 0.3069, 0.7863], ["O", 0.1378, 0.3073, 0.6461], ["In", 0.6076, 0.5305, 0.8335], ["O", 0.7641, 0.2867, 0.8579], ["Si", 0.2832, 0.4781, 0.8128], ["O", 0.1119, 0.7561, 0.8354], ["O", 0.0196, 0.4865, 0.7288], ["O", 0.7414, 0.7148, 0.759], ["Si", 0.0791, 0.3992, 0.6655], ["O", 0.6611, 0.3257, 0.9619], ["O", 0.7101, 0.5493, 0.9017], ["In", 0.5478, 0.7899, 0.8411], ["O", 0.8096, 0.1938, 0.9646], ["In", 0.1588, 0.1617, 0.9487], ["O", 0.9497, 0.8571, 0.8497], ["O", 0.3454, 0.6869, 0.642], ["In", 0.1905, 0.9483, 0.7403], ["O", 0.3689, 0.783, 0.8654], ["O", 0.9633, 0.4959, 0.7839], ["O", 0.1665, 0.1782, 0.9055], ["In", 0.4125, 0.8359, 0.7611], ["O", 0.9732, 0.1313, 0.7876], ["O", 0.9293, 0.7726, 0.7997], ["Si", 0.6586, 0.14, 0.6517], ["O", 0.347, 0.9983, 0.6754], ["O", 0.4539, 0.1422, 0.794], ["In", 0.2421, 0.5051, 0.7392], ["In", 0.0158, 0.9743, 0.888], ["O", 0.4416, 0.0059, 0.9029], ["O", 0.5433, 0.9891, 0.6388], ["In", 0.2878, 0.9727, 0.8167], ["Si", 0.0399, 0.5911, 0.7564], ["O", 0.3161, 0.1344, 0.9614], ["O", 0.218, 0.5074, 0.6849], ["O", 0.6109, 0.4375, 0.7377], ["O", 0.6188, 0.0832, 0.6868], ["O", 0.0432, 0.3355, 0.8951], ["Si", 0.3156, 0.2633, 0.8417], ["O", 0.1293, 0.8374, 0.6421], ["O", 0.8367, 0.9733, 0.7012], ["O", 0.0893, 0.8832, 0.6962], ["O", 0.6354, 0.6833, 0.8653], ["O", 0.9748, 0.6908, 0.7488], ["Si", 0.1883, 0.3288, 0.8943], ["Si", 0.1791, 0.1837, 0.6564], ["Si", 0.8999, 0.7688, 0.765], ["O", 0.6835, 0.9635, 0.7605], ["O", 0.2415, 0.8846, 0.7774], ["O", 0.4016, 0.9654, 0.7282], ["O", 0.4478, 0.4614, 0.9606], ["O", 0.9505, 0.0926, 0.8629], ["Si", 0.677, 0.2, 0.9491], ["In", 0.4736, 0.3035, 0.7703], ["O", 0.6403, 0.4571, 0.681], ["Si", 0.8251, 0.9328, 0.9395], ["O", 0.2904, 0.1716, 0.7435]]}, "definitions": "The barrier for holes is the channel's valence edge less the insulator's, and that for electrons is the insulator's conduction edge less the channel's. By our own rule, the glass's valence edge passes over one filled level for every 20 anions, which in oxides usually puts it 0.2 to 0.7 eV under the highest, and with nitrogen can put it further. Its conduction edge passes over up to as many empty levels that are spread over fewer than ten atoms.", "run_times": ["r²SCAN and HSE06 on the channel's crystal (4 atoms): 11 s on 16 vCPUs (Intel Xeon).", "melt, quench and vibrations of the glass with PET-MAD, 6 runs (121 atoms): 1,505 to 3,036 s each on 4 vCPUs (AMD EPYC, Intel Xeon).", "r²SCAN relaxation of the glass in the DFT code, 6 runs (121 atoms): 483 to 802 s each on 16 vCPUs (AMD EPYC, Intel Xeon).", "levels of the glass in the DFT code, once with HSE06 and twice with dielectric-dependent PBE0, 6 runs (121 atoms): 249 to 633 s each on 16 vCPUs (AMD EPYC, Intel Xeon).", "melt and quench of the insulator on the channel with PET-MAD, 10 runs (298 atoms): 911 to 1,715 s each on 16 vCPUs (AMD EPYC, Intel Xeon).", "r²SCAN relaxation of the stack in the DFT code, 10 runs (388 atoms): 369 to 1,154 s each on 16 vCPUs (AMD EPYC, Intel Xeon)."]}